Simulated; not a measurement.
{"formula": "BaCoPuO6", "space_group": "P-31c", "property": "band gap", "method": {"name": "HSE06, without phonons or spin–orbit coupling", "program": "dft", "known_error": "We have no test on such magnets, and in our tests on four magnetic dioxides of actinides HSE06 missed the measured gap by 0.3 eV on average."}, "notes": ["The least direct gap is taken within one spin.", "If this gap lies between the filled and the empty d levels of Co, HSE06 may overstate it, since in pyrite it sets such levels over 1 eV farther apart than GW does (Zhang and Jiang, 2021, Front. Chem. 9, 747972).", "Spin–orbit coupling, which is left out, splits a partly filled f shell, and may change this gap markedly.", "The remaining notes are on the crystal's structure and ground state.", "A partly filled 5f shell has several states in r²SCAN, and a calculation can end in one that is up to 0.1 eV per atom above the lowest, with another gap and another ranking of the magnetic orders.", "r²SCAN puts the filled 5f levels of plutonium too high and the empty ones too low, so the real gap may be much wider than r²SCAN's, as it was by 1.5 to 2 eV in our tests of three dioxides.", "r²SCAN+U can choose the wrong magnetic order, or give one to a crystal that really has none."], "caution": "The crystal's structure or ground state is in some doubt; see the notes after the results.", "structure": {"cell": {"a": 5.14, "c": 11.853}, "sites": [["Ba", "2b", 0, 0, 0], ["Co", "2c", "1/3", "2/3", 0.25], ["Pu", "2d", "2/3", "1/3", 0.25], ["O", "12i", 0.0121, 0.376, 0.1575]], "relaxed_in": "r²SCAN+U (U = 2.3 eV on Co)", "starting_structure": "a calculated one from the Alexandria database"}, "values": {"band_gap_eV": 2.49, "gap_type": "indirect, but nearly direct", "valence_top_at": "Γ", "conduction_bottom_at": "M", "least_direct_gap_eV": 2.52, "least_direct_gap_at": "Γ", "band_gap_with_spin_orbit_eV": null, "sizes_of_the_largest_moments_within_atomic_spheres_μB": {"Pu": 1.36, "O": 0.1}}, "ground_state": {"method": "r²SCAN+U", "program": "dft", "energy_above_hull_meV_per_atom": 91, "band_gap_eV": 1.38, "band_gap_with_spin_orbit_eV": 0.94, "magnetic_order": "ferromagnetic", "kind_of_order_is_decided_in_this_method": false}, "notes_on_the_results": {"notes": ["Both edges belong to the majority spin.", "HSE06 with spin–orbit coupling isn't set up here for magnets. The change that the coupling makes in r²SCAN+U would leave a gap of 2.04 eV, but what it does to this partly filled shell there needn't hold in HSE06.", "The remaining notes are on the crystal's structure and ground state.", "The ground state's moments on plutonium are the spins alone, without the orbital moments that spin–orbit coupling brings. The real moments on plutonium, and their order, may be quite different, or they may vanish.", "The magnetic order is undecided, since the lowest states are too close to rank with confidence."]}, "run_times": {"this_property": ["HSE06 single point, 2 runs (18 atoms, 32 k-points, spin-polarised): 3.4 to 3.9 min each on 16 vCPUs (Intel Xeon).", "PBEsol+U single point, 2 runs (18 atoms, 12 k-points, spin-polarised): 27 to 28 s each on 4 vCPUs (Intel Xeon).", "PBEsol+U search for the lowest filling of the orbitals (18 atoms, 12 k-points, spin-polarised, light settings): 3.5 min on 4 vCPUs (Intel Xeon).", "Together these used 2.2 vCPU-hours."]}}